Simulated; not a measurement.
{"material": "amorphous In₅₃Al₂₁Zn₁₆Sn₁₀ oxide", "nominal_atomic_percent": {"Al": 8.5, "In": 21.46, "O": 59.51, "Sn": 4.05, "Zn": 6.48}, "how_its_cells_were_made": "The learned potential PET-MAD-S 1.6 cooled 6 melts of about 100 atoms (starting temperature 3000 to 3600 K) at 65 to 79 K/ps, with its pressure corrected to DFT's, to 45% of their starting temperature, and then to 300 K in a few ps. VASP, in r²SCAN+rVV10 without spin, then relaxed each glass's atoms and volume at 0 K. Springs kept the hot anions from pairing. So fast a quench leaves more disorder than a real glass has, and the composition may really crystallise or unmix.", "cell": "Number 6 of 6. One cell's values scatter about the glass's.", "atoms_in_the_cell": {"Al": 8, "In": 22, "O": 60, "Sn": 4, "Zn": 7}, "structure": {"method": "A learned potential's quench, last relaxed in r²SCAN+rVV10 by our DFT code.", "cubic_cell_side_angstrom": 10.903, "positions_angstrom": {"Al": [[8.2, 9.79, 1.74], [4.23, 5.47, 3.19], [2.66, 1.24, 6.71], [9.38, 10.66, 4.46], [2.42, 3.56, 1.57], [1.41, 6.99, 4.41], [10.64, 6.14, 9.39], [4.85, 6.17, 0.3]], "In": [[3.31, 0.4, 1.8], [8.26, 4.66, 0.93], [7.92, 1.36, 9.97], [3.15, 1.21, 9.66], [5.39, 9.66, 10.67], [8.83, 8.07, 10.31], [5.85, 3.87, 9.01], [0.93, 2.02, 4.33], [0.27, 1.88, 0.53], [7.17, 4.92, 4.23], [9.45, 7.42, 4.09], [8.49, 1.82, 2.72], [4.79, 2.23, 4.88], [5.99, 0.3, 7.53], [5.57, 2.76, 1.48], [2.53, 4.28, 9.03], [0.01, 4.6, 6.32], [9.78, 9.18, 7.47], [8.23, 2.25, 6.42], [1.81, 8.91, 9.41], [5.12, 7.4, 8.23], [3.56, 4.97, 6.07]], "O": [[9.33, 1.55, 4.65], [4.95, 1.29, 3.05], [6.49, 5.8, 0.82], [9.63, 9.21, 5.39], [0.11, 3.82, 4.42], [6.66, 10.7, 9.42], [2.08, 2.92, 10.8], [7.13, 3.37, 2.74], [8.09, 8.35, 2.89], [9.36, 6.03, 10.66], [10.0, 1.63, 9.76], [4.21, 3.89, 7.76], [4.92, 7.63, 10.23], [10.11, 2.86, 7.13], [4.98, 9.83, 1.79], [3.41, 10.14, 10.12], [0.92, 0.77, 6.0], [7.95, 4.34, 6.06], [0.48, 7.68, 3.01], [2.85, 2.58, 5.49], [3.28, 10.79, 5.65], [7.24, 8.79, 0.53], [2.43, 9.73, 2.87], [5.56, 9.19, 7.09], [3.83, 6.64, 1.74], [1.61, 8.22, 0.47], [7.78, 6.88, 5.44], [1.77, 1.97, 8.22], [1.31, 4.86, 1.85], [3.09, 8.19, 7.96], [7.03, 2.29, 8.23], [9.76, 9.34, 0.94], [4.47, 1.47, 0.34], [1.82, 5.03, 7.19], [9.79, 3.09, 1.57], [1.31, 0.13, 0.68], [7.0, 3.2, 10.8], [1.99, 8.37, 5.3], [7.9, 10.71, 3.39], [10.86, 6.41, 5.24], [4.9, 8.96, 4.34], [1.29, 5.64, 9.95], [10.69, 7.91, 9.15], [4.1, 1.08, 7.81], [4.64, 6.85, 6.24], [6.52, 5.76, 8.39], [6.43, 1.24, 5.67], [5.82, 6.36, 3.42], [4.02, 4.03, 2.12], [8.19, 7.95, 8.2], [8.99, 0.3, 7.4], [4.3, 4.8, 10.27], [1.91, 2.09, 2.47], [8.03, 0.62, 1.05], [9.85, 5.52, 7.94], [0.58, 10.22, 8.26], [5.03, 4.3, 4.62], [10.84, 10.68, 3.39], [8.83, 5.55, 2.9], [2.81, 5.91, 4.22]], "Sn": [[0.68, 9.4, 1.81], [8.08, 6.09, 7.26], [3.75, 8.88, 6.13], [10.8, 1.18, 7.92]], "Zn": [[1.72, 6.41, 0.88], [3.91, 8.41, 2.62], [5.88, 10.48, 3.53], [6.91, 7.24, 1.98], [6.07, 7.61, 5.0], [10.58, 4.67, 2.79], [1.51, 10.14, 4.71]]}}, "density": {"method": "The volume that VASP's r²SCAN+rVV10 gave after the learned potential's quench.", "known_error": "It was 4% from the measured density (root mean square) in 45 oxide glasses and dense films.", "g_per_cm3": 5.94}, "thermal_conductivity": {"method": "Calculated by the harmonic theory of Allen and Feldman, in r²SCAN+rVV10 without spin, by our plane-wave PAW DFT code. That relaxed the cell's atoms again at its volume, to 0.003 eV/Å, and found its force constants by perturbation theory, at 500 eV and Γ. They were interpolated to 4×4×4 wavevectors, with the long-ranged forces of the Born charges. A mode's diffusivity sums its couplings to the others by the heat flux, and we gave that sum's delta function a Gaussian's standard deviation of 1.1 meV, which is four spacings of the lower half of the modes. The modes have Bose–Einstein statistics, and the structure is frozen at every temperature. Anharmonicity, the long free paths of sound waves, any electrons' heat and a film's interfaces are left out.", "known_error": "It usually reads low, and it failed its check on films. For about 55 bulk oxide glasses at room temperature, it gave a median 0.8 of the measured value, and 0.65 to 1.1 for eight in ten. About a quarter of those were measured as diffusivities, which we multiplied by our own heat capacities. For 19 oxide and nitride films the median was 0.8 too, but that range was 0.5 to 1.6, and it predicted the changes between one laboratory's films no better than assuming none. In–Zn and In–Ga–Zn oxides read 0.45 to 0.75, and no oxide of Hf or Zr could be checked. Other temperatures are nearly unchecked, and the cold values can be much lower still, as Si₃N₄'s was at 100 K.", "at_300_k_w_per_m_k": 0.752, "along_x_y_and_z_at_300_k_w_per_m_k": [0.73, 0.746, 0.779], "by_temperature_w_per_m_k": {"100 K": 0.421, "150 K": 0.552, "200 K": 0.643, "250 K": 0.707, "300 K": 0.752, "400 K": 0.807, "500 K": 0.837, "600 K": 0.855}}, "dielectric_response": {"method": "Perturbation theory in r²SCAN+rVV10 by our DFT code, on a shifted 2×2×2 mesh, with the ions' part from the harmonic modes at Γ. One soft mode can dominate that part in a cell.", "known_error": "These weren't themselves checked against measurements. In 356 oxide cells both constants were a median 2% above those of a method in VASP, whose static constant erred by about 25% against measured oxides. That one was 1.6 to 1.8 times too high for five of nine films with much La or Zr, and only 0.4 to 0.6 of the four highest measured constants, those of Nb₂O₅, SrTa₂O₆, LaLuO₃ and a bismuth borate.", "electronic_dielectric_constant": 4.05, "static_dielectric_constant": 13.7, "mean_born_charges_e": {"Al": 2.78, "In": 3.22, "O": -2.06, "Sn": 3.91, "Zn": 2.14}}, "run_times": ["r²SCAN+rVV10 relaxation, perturbation theory with a field and Allen–Feldman sums in our DFT code (101 atoms): 620 s on 16 vCPUs (AMD EPYC)."]}